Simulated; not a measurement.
{"formula": "C4H6FN3Zn", "space_group": "I-42d", "property": "effective masses", "method": {"name": "r²SCAN+rVV10 without spin–orbit coupling or phonons, as the bare bands' conductivity masses, averaged over each edge's carriers at 300 K", "program": "The DFT code and BoltzTraP2 26.3.1", "known_error": "We have no test on bands as narrow as its holes', whose masses depend strongly on the functional, and whose real carriers often hop as small polarons, while in our tests the electrons' masses of 12 semiconductors were 8% off HSE06's."}, "notes": ["A carrier's mass is the harmonic mean over directions.", "The distance to the next band is the least at one k-point, among the states within 0.1 eV of the edge.", "Coordinates of k are in the reciprocal axes of the conventional cell.", "The remaining notes are on the crystal's structure and ground state.", "The gap in r²SCAN+rVV10 is typically 20 to 30% too narrow, by our tests."], "caution": "Some of these results are doubtful; see the notes after them.", "values": {"electron_mass_mₑ": 2.8, "electron_masses_by_direction_mₑ": {"in the ab plane": 2.3, "along c": 5.6}, "electron_density_of_states_mass_mₑ": 2.8, "effective_density_of_conduction_states_at_300_K_per_cm3": 1.2e+20, "conduction_bottom_at": "Γ", "distance_to_the_next_conduction_band_eV": 0.09, "hole_mass_mₑ": 5.0, "hole_masses_by_direction_mₑ": {"in the ab plane": 38, "along c": 1.8}, "hole_density_of_states_mass_mₑ": 13, "effective_density_of_valence_states_at_300_K_per_cm3": 1.2e+21, "valence_top_at": "near k = (0.83, 0, 0.07)", "distance_to_the_next_valence_band_eV": 0.0}, "structure": {"cell": {"a": 13.33, "c": 6.452}, "sites": [["Zn", "8d", 0.1924, 0.25, 0.125], ["C", "16e", 0.0103, 0.1543, 0.7933], ["C", "16e", 0.0215, 0.7113, 0.2704], ["N", "8d", 0.0411, 0.25, 0.125], ["N", "16e", 0.1165, 0.7259, 0.2186], ["H", "16e", 0.0265, 0.0764, 0.8344], ["H", "16e", 0.0493, 0.6559, 0.5722], ["H", "16e", 0.0789, 0.1849, 0.7275], ["F", "8d", 0.6849, 0.25, 0.125]], "relaxed_in": "r²SCAN+rVV10", "starting_structure": "a measured one from the Crystallography Open Database"}, "ground_state": {"method": "r²SCAN+rVV10", "program": "dft", "energy_above_hull_meV_per_atom": 109, "magnetic_order": "none"}, "notes_on_the_results": {"notes": ["HSE06 puts the valence top at Γ, so the holes' masses may differ from these."]}, "run_times": {"this_property": ["r²SCAN+rVV10 single point with band energies, 6 runs (60 atoms, 24 k-points): from 13 s (bands at 1 k-point) to 4.8 min (bands at 320 k-points) on 16 vCPUs (AMD EPYC), summing to 9.7 min.", "BoltzTraP2, band interpolation and Boltzmann transport (60 atoms, 13 bands, 245 irreducible k-points): 5 s on 4 vCPUs (AMD EPYC).", "Together these used 2.6 vCPU-hours."]}}